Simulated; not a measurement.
{"formula": "Ca5(BO3)3F", "space_group": "Cm", "property": "barrier to an ion's migration", "of": {"ion": "Ca", "charge": 2, "mechanism": "vacancy", "path": "the easiest"}, "method": {"name": "HSE06 in a supercell, on paths from nudged elastic bands in the learned potential PET-MAD", "program": "The DFT code, with UPET 0.3.1 and ASE 3.30 for the paths", "known_error": "In our tests on 21 barriers of charged defects in insulators, nearly all of them vacancies, HSE06 missed the measured one by 0.16 eV on average and was too low in 17, where r²SCAN missed by 0.13 eV."}, "notes": ["The barrier is the least energy, above the lowest form of one isolated vacancy, at which the hops that were found join into an endless path. The energy to make the vacancy, its binding to other defects, and zero-point motion are left out.", "The supercell has 54 atoms and repeats every 9.4 Å, with the crystal's lattice held. The vacancy is made by removing Ca²⁺, against a uniform background charge, so no polaron goes with it. The lattice is r²SCAN's, and HSE06's own could give another barrier. The potential has no notion of charge, so its own energies may be those of another charge.", "The potential's own figures come from structures that the learned potential PET-MAD relaxed and DFT didn't. The potential was trained on r²SCAN, and has no notion of charge.", "HSE06 samples the supercell's whole zone with one special k-point.", "An element's sites are numbered in the order in which the structure lists them.", "The search follows a limited number of forms and hops, and can miss a lower path.", "Fixed settings of the search for hops, unless a run says otherwise: BFGS relaxes the defect's forms to 0.015 eV/Å or for 150 steps, whichever comes first. Each hop is first relaxed halfway along, in up to 5 of the roomiest ways past the atoms in between. Only hops that may bear on a barrier, and a few more, get a band, by one of those ways. Another way gets one only if its middle lies below that band's top, so a lower way can be missed. A band starts with 5 to 9 images between its ends, and has springs of 1 eV/Å² and the improved tangent. FIRE moves it to 0.3 eV/Å or for 25 steps, and then, with its top image climbing and looser limits for the others, to 0.04 eV/Å or for 80 steps. A band that passes a resting place is split there. A top image that hasn't settled is then moved on its own, by BFGS. A hop is given up if its ends relax to other places, if over 0.12 eV/Å is left on its top image, or if an atom jumps over 2.2 Å between images. In a larger cell BFGS relaxes each form and saddle to 0.01 eV/Å or for 110 steps, with a saddle kept from moving along its unstable mode, or along its band if none is found. It counts as lost there if its fastest atom's distance to one of its 4 nearest neighbours changes by over 0.3 Å. Any band still running 120 minutes into the search is stopped, and so is any relaxation at 180 minutes.", "Fixed settings of the denser bands in PET-MAD: up to 12 hops that still have no saddle, and may decide the easiest path or the barrier that was asked for, get such bands from two starts, and keep the lower. Those have 7 to 35 images between their ends, whatever number the run has set, and springs of 5 eV/Å². FIRE moves them whole for up to 250 steps, and only then do their top images climb, by BFGS. They are given up 220 minutes into the search, and in this potential the search's other two limits on time are 180 minutes longer than usual.", "Fixed settings of DFT's correction of a hop: it takes up to 10 quasi-Newton steps, which start from the potential's force constants and move no atom over 0.2 Å. They end once the next is predicted to change the energy by under 0.02 eV, or 0.06 after the last that is allowed, and that change is added. A saddle whose first forces reach 0.15 eV/Å (rms) is also tested by a step off it, if any step is left. HSE06 takes its own such steps after the semilocal functional's, from that one's geometry and force constants wherever it has settled the cell.", "The remaining notes are on the crystal's structure and ground state.", "The gap in r²SCAN is typically 20 to 30% too narrow, by our tests."], "caution": "Some of these results are doubtful; see the notes after them.", "values": {"barrier_eV": 0.86, "path_crosses_the_crystal": "along c", "hops_calculated_in_DFT": [{"between": "Ca3 and Ca3", "length_Å": 3.53, "direction": "along c", "saddle_above_the_lowest_form_eV": 0.86}], "energy_above_the_lowest_form_eV": {"Ca1": 0.0, "Ca2": 0.06, "Ca3": 0.07}, "neighbours_of_the_moving_ion": {"at_the_limiting_saddle": "3 O at 2.13 to 2.36 Å, 2 more O at 2.58 to 2.79 Å and 3 B at 2.81 to 3.08 Å", "nearest_other_atom_there": "O at 2.88 Å", "nearest_O_there_had_they_not_moved": "1.73 to 2.31 Å", "nearest_O_when_it_is_on_its_lattice_site": "6 at 2.33 to 2.54 Å"}, "by_the_learned_potential_alone": {"barrier_without_size_correction_eV": 0.83, "energies_along_the_limiting_hop_without_size_correction_eV": [0.0, 0.12, 0.33, 0.69, 0.78, 0.83, 0.59, 0.15, 0.0], "limiting_hop_bows_by_Å": 0.4}}, "structure": {"cell": {"a": 8.122, "b": 16.041, "c": 3.534, "beta": 100.77}, "sites": [["Ca", "2a", 0, 0, 0], ["Ca", "4b", 0.112, 0.3824, 0.2933], ["Ca", "4b", 0.235, 0.1783, 0.6357], ["B", "2a", 0.3542, 0, 0.6758], ["B", "4b", 0.4194, 0.304, 0.0495], ["O", "2a", 0.1822, 0, 0.5869], ["O", "4b", 0.0569, 0.1453, 0.06], ["O", "4b", 0.2639, 0.3272, 0.8476], ["O", "4b", 0.4321, 0.2282, 0.2368], ["O", "4b", 0.4413, 0.0742, 0.7212], ["F", "2a", 0.7952, 0, 0.3928]], "relaxed_in": "r²SCAN", "starting_structure": "a measured one from the Crystallography Open Database"}, "ground_state": {"method": "r²SCAN", "program": "dft", "energy_above_hull_meV_per_atom": 4, "magnetic_order": "none"}, "notes_on_the_results": {"notes": ["As the potential relaxes it in this supercell, without DFT, the vacancy is lowest at Ca3. It is 0.15 eV higher at Ca2 and 0.24 eV higher at Ca1.", "The potential's figures are counted from its own lowest form, which it puts 0.24 eV below the one that is lowest in HSE06.", "The barrier isn't corrected for the strain between the defect and its periodic copies, which is often worth 0.1 eV. The potential's correction, from a cell of 324 atoms (16.1 Å), wasn't applied, since the potential misses HSE06's energy for a form or saddle here by over 0.2 eV. By a sum over point charges, the charge's interaction with its copies makes the barrier too high by about 0.8 eV divided by the static permittivity, which wasn't calculated.", "For comparison, r²SCAN by the DFT code puts the limiting saddle 0.82 eV above the same form of the vacancy, in the same supercell, where HSE06 has 0.86.", "On the vacancy as r²SCAN had relaxed it, HSE06 found forces of 0.19 eV/Å (rms), and took 1 step, which moved atoms by up to 0.05 Å. On the saddle as r²SCAN had relaxed it, HSE06 found forces of 0.18 eV/Å (rms), and took 2 steps, which moved atoms by up to 0.16 Å.", "Of 17 candidate hops, the potential has a finished band for 9. With no correction for the cell's size, it has the limiting hop's top at 0.83 eV. The lowest hops that this calculation left to the potential are one from Ca2 to Ca3, of 3.57 Å, with its top at 0.62 eV; one from Ca1 to Ca3, of 3.79 Å, at 1.40 eV; one from Ca2 to Ca3, of 3.61 Å, at 1.41 eV. Those with no finished band include one from Ca2 to Ca3, of 3.63 Å, whose roughly relaxed middle lies at 1.39 eV.", "HSE06's barrier was sought only for the easiest path. In the semilocal functional, the easiest path takes 0.82 eV, and joining hops into one network in all three directions takes 1.29 eV, by a calculation that rests partly on structures which only the potential relaxed.", "In the supercell the potential has 0.83 eV for the saddle that limits its own easiest path, and on the same structures, with no atom moved, a second potential, PET-OMat, has 0.74 eV."]}, "run_times": {"this_property": ["HSE06 single point, 11 runs: from 14 s (18 atoms, 15 k-points) to 27 s (53 atoms, 1 k-point, charged cell) on 16 vCPUs (AMD EPYC), summing to 3.9 min.", "r²SCAN single point, 12 runs: from 10 s (18 atoms, 15 k-points) to 17 s (53 atoms, 1 k-point, charged cell) on 4 vCPUs (AMD EPYC), summing to 3.0 min.", "The learned potential PET-MAD, relaxations and nudged elastic bands for a vacancy's hops, then single points of the smaller cell in PET-OMat (53 atoms, at least 9 paths, minima and saddles relaxed again with 323 atoms): 12 min on 16 vCPUs (Intel Xeon).", "The learned potential PET-MAD, finite-difference Hessian to precondition DFT's steps, 4 runs (53 atoms): 29 to 32 s each on 4 vCPUs (Intel Xeon), summing to 2.0 min.", "Together these used 4.7 vCPU-hours."]}}